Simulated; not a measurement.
{"formula": "Ba6Ag3Au", "space_group": "P2_1/m", "property": "magnetic ground state among collinear orders", "method": {"name": "r²SCAN", "program": "dft", "known_error": "On metals with no moment on V to Ni or in an f shell in our tests, it told rightly whether a magnet has a net moment or is an antiferromagnet in 4 of 7, gave moments to 7 of 18 that have no magnetic order, and made weak magnets' moments several times too large. Its competing phases and elements may have used any of our builds. Put on one zero, their energies agreed within 0.13 meV per atom in nine of ten, but about one magnetic run in fifty ended in another state."}, "notes": ["The moments are spins alone, and a site's is that within a sphere whose radius is about 0.4 of its atom's shortest bond.", "A label such as Ba6 counts that element's sites, in the structure's order.", "The values with spin–orbit coupling rest on a further run, with no atom moved and the spins started along c. All the others leave it out."], "caution": "Some of these results are doubtful; see the notes after them.", "structure": {"cell": {"a": 12.793, "b": 4.644, "c": 15.561, "beta": 112.42}, "sites": [["Ba", "2e", 0.0162, 0.25, 0.3886], ["Ba", "2e", 0.0599, 0.25, 0.901], ["Ba", "2e", 0.3993, 0.25, 0.5903], ["Ba", "2e", 0.6545, 0.25, 0.9005], ["Ba", "2e", 0.6628, 0.25, 0.1974], ["Ba", "2e", 0.7371, 0.25, 0.6781], ["Ag", "2e", 0.1644, 0.25, 0.1484], ["Ag", "2e", 0.4318, 0.25, 0.9764], ["Ag", "2e", 0.8071, 0.25, 0.4705], ["Au", "2e", 0.4261, 0.25, 0.2671]], "relaxed_in": "r²SCAN", "starting_structure": "a calculated one from the Alexandria database"}, "values": {"magnetic_order": "ferromagnetic", "kind_of_order_is_decided_in_this_method": false, "net_moment_μB_per_formula_unit": 0.61, "magnetisation_T": 0.017, "site_moments_μB": {"Ba6": 0.04}, "spin_polarisation_at_fermi_level_percent": -15, "with_spin_orbit": {"net_spin_moment_μB_per_formula_unit": 0.58}, "without_it_on_the_same_k_points": {"net_spin_moment_μB_per_formula_unit": 0.59}, "list_of_orders": [{"order": "parallel spins", "energy_meV_per_magnetic_atom": 0}, {"order": "no moments", "energy_meV_per_magnetic_atom": 22}]}, "ground_state": {"method": "r²SCAN", "program": "dft", "energy_above_hull_meV_per_atom": 46}, "notes_on_the_results": {"notes": ["By their coarse meshes of k-points, the list's energies can be several meV off.", "The polarisation is averaged over about 0.1 eV, and is negative since it favours the minority spin.", "The magnetic order is undecided, since a rougher run with opposed spins, which are slight within the atomic spheres, ended near or below parallel spins and wasn't followed up. The values are for the lowest of the other states. DFT often gives a metal weak moments that the real one lacks, so this one's may not be real.", "No state is clearly lower than this one, of those found from seven collinear starts. The list's distances and energies, per magnetic atom, are from rougher runs with fewer k-points, on the structure relaxed from parallel spins. With the two compared states relaxed and with the full k-points, the best other state lies 21 meV per magnetic atom higher. Most of the moment lies outside the spheres of the atoms that count as magnetic, so these energies aren't couplings between those atoms' spins. One rougher run, whose opposed spins are slight within the atomic spheres, ended 1.3 meV per magnetic atom below parallel spins, and isn't counted among the other states. So parallel spins may lead by less or not at all. The atoms that count as magnetic here are half of the Ba."]}}